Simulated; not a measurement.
{"formula": "TlBiF4", "space_group": "P2_1/m", "property": "refractive index and optical absorption", "method": {"name": "r²SCAN with spin–orbit coupling, by independent particles, with the shift that would give HSE06's gap without the coupling, and without excitons, local fields or phonons", "program": "dft", "known_error": "In our tests it missed 15 measured gaps of compounds of Tl, Pb or Bi by 0.4 eV on average, mostly too low, and eight refractive indices were 4% too high."}, "notes": ["Each transition is smeared by 0.1 eV, which limits how well an onset is placed.", "In our tests on five halides of Tl or Pb, HSE06's gap with the coupling was 0.4 to 1.0 eV narrower than the measured one.", "The remaining notes are on the crystal's structure and ground state.", "Without spin–orbit coupling, the gap in r²SCAN of a compound of Pb, Bi or Po can be far wider than the real one, as it is in PbTe and Bi₂Te₃.", "With spin–orbit coupling a gap in r²SCAN is usually too narrow, so it needn't be nearer the real one than the gap without."], "structure": {"cell": {"a": 6.321, "b": 3.726, "c": 8.386, "beta": 97.01}, "sites": [["Tl", "2e", 0.2464, 0.25, 0.1037], ["Bi", "2e", 0.2608, 0.25, 0.6112], ["F", "2e", 0.4714, 0.25, 0.8502], ["F", "2e", 0.4804, 0.25, 0.3872], ["F", "2e", 0.8448, 0.25, 0.2485], ["F", "2e", 0.8786, 0.25, 0.5767]], "relaxed_in": "r²SCAN", "starting_structure": "a calculated one from the Materials Project"}, "values": {"refractive_index_at_long_wavelengths": 1.95, "electronic_permittivity": 3.8, "refractive_index_at_589_nm": 2.01, "refractive_index_at_589_nm_by_polarisation": {"at 25° from c": 1.94, "at 32° from a": 2.02, "along b": 2.06}, "birefringence_at_long_wavelengths": 0.102, "birefringence_at_589_nm": 0.124, "abbe_number": 23, "onset_of_direct_absorption_at_1_per_μm_eV": 4.73, "onset_above_band_gap_eV": 0.5, "onset_of_direct_absorption_at_10_per_μm_eV": 4.73, "direct_absorption_at_589_nm_per_μm": 0, "efficiency_of_an_ideal_solar_cell_0.5_μm_thick_by_direct_absorption_percent": 0.0}, "ground_state": {"method": "r²SCAN", "program": "dft", "energy_above_hull_meV_per_atom": 0, "magnetic_order": "none"}, "notes_on_the_results": {"notes": ["Every transition is moved up by 0.55 eV, which without the coupling would make the least direct gap 4.98 eV, as in HSE06. The coupling narrows r²SCAN's least direct gap by 0.24 eV, to 4.19 eV, which the shift makes 4.73 eV. It narrows r²SCAN's band gap by 0.52 eV, and the same change turns the 4.75 eV in HSE06 into 4.23 eV.", "All polarisations reach 1 per μm together, at 4.73 eV.", "Up to 12 eV, the mean ε₂, smoothed by 0.1 eV, has peaks of 3.8 at 4.9 eV, 5.6 at 5.9 eV, 5.0 at 7.9 eV and 4.0 at 9.5 eV.", "Without the coupling, by the same functional and shift, absorption would reach 1 per μm at 4.98 eV, which is 0.23 eV above its band gap of 4.75 eV; the spread between polarisations would be 0.16 eV; the index at 589 nm would be 1.96; the Abbe number would be 26.8; a film's efficiency would be 0.0%."]}, "run_times": {"this_property": ["r²SCAN single point, 2 runs (12 atoms): 6 s (48 k-points) and 11 s (200 k-points) on 4 vCPUs.", "HSE06 single point with band energies (12 atoms, 30 k-points, bands at 9 k-points): 17 s on 16 vCPUs (AMD EPYC).", "r²SCAN+SOC single point with band energies (12 atoms, 48 k-points, with a search for the band edges over many further k-points): 9 s on 16 vCPUs (AMD EPYC).", "r²SCAN+SOC single point with independent-particle optics (12 atoms, 80 k-points, 2,160-point k-mesh for the optics, 194 bands): 6.5 min on 16 vCPUs (AMD EPYC).", "r²SCAN single point with independent-particle optics (12 atoms, 80 k-points, 2,160-point k-mesh for the optics, 97 bands): 68 s on 16 vCPUs (AMD EPYC).", "r²SCAN single point with independent-particle optics (12 atoms, 96 k-points, 48-point k-mesh for the optics, 97 bands, k·p interpolation between the k-points): 27 s on 4 vCPUs (Intel Xeon).", "Together these used 2.2 vCPU-hours."]}}